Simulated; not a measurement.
{"material": "amorphous Zr₈₄Hf₁₀La₆ oxynitride with 8% N", "nominal_atomic_percent": {"Hf": 3.46, "La": 2.07, "N": 5.24, "O": 60.21, "Zr": 29.02}, "how_its_cells_were_made": "The learned potential PET-MAD-S 1.6 cooled 6 melts of about 100 atoms (starting temperature 3500 to 4200 K) at 81 to 760 K/ps, with its pressure corrected to DFT's, to 45% of their starting temperature, and then to 300 K in a few ps. VASP, in r²SCAN+rVV10 without spin, then relaxed each glass's atoms and volume at 0 K. Springs kept the hot anions from pairing. So fast a quench leaves more disorder than a real glass has, and the composition may really crystallise or unmix.", "cell": "Number 1 of 6. One cell's values scatter about the glass's.", "atoms_in_the_cell": {"Hf": 3, "La": 3, "N": 5, "O": 61, "Zr": 29}, "structure": {"method": "A learned potential's quench, last relaxed in r²SCAN+rVV10 by our DFT code.", "cubic_cell_side_angstrom": 10.833, "positions_angstrom": {"Hf": [[6.03, 5.14, 2.59], [0.89, 8.15, 2.43], [10.38, 10.7, 3.65]], "La": [[3.17, 0.27, 2.95], [7.13, 5.48, 6.17], [2.21, 2.07, 9.94]], "N": [[1.88, 4.09, 3.68], [8.65, 7.97, 8.14], [0.08, 9.9, 1.7], [10.83, 1.89, 10.83], [0.86, 7.43, 0.31]], "O": [[8.23, 0.57, 3.98], [6.34, 9.03, 3.79], [6.28, 10.0, 6.92], [5.23, 6.47, 4.33], [3.11, 6.82, 6.43], [6.19, 6.87, 10.07], [8.97, 10.17, 6.63], [9.67, 8.83, 4.2], [10.24, 3.75, 5.25], [6.53, 7.13, 1.97], [3.35, 1.86, 5.2], [10.33, 6.3, 5.9], [1.17, 1.42, 3.53], [5.3, 1.12, 1.55], [0.39, 6.54, 8.57], [1.73, 4.43, 6.18], [3.62, 4.98, 9.21], [6.2, 4.99, 8.4], [10.69, 2.5, 7.57], [3.0, 10.76, 0.56], [4.67, 3.98, 3.74], [10.22, 6.7, 2.74], [3.86, 8.86, 4.26], [5.43, 1.8, 6.98], [3.5, 0.0, 9.02], [0.55, 9.11, 6.69], [7.28, 4.8, 0.91], [7.32, 3.19, 5.39], [0.84, 4.12, 9.12], [8.93, 4.72, 8.06], [7.16, 2.96, 2.77], [3.14, 7.62, 9.61], [7.69, 0.84, 0.83], [3.66, 9.5, 6.56], [9.79, 1.45, 2.38], [2.58, 2.28, 1.51], [8.09, 9.29, 1.98], [6.19, 9.67, 9.68], [2.79, 8.55, 1.8], [9.15, 0.76, 8.87], [1.72, 6.9, 4.13], [5.14, 2.06, 9.94], [1.35, 9.62, 4.02], [5.4, 9.4, 1.31], [1.68, 0.75, 6.74], [4.79, 4.3, 6.3], [7.9, 5.63, 3.48], [9.61, 4.52, 10.69], [8.69, 6.93, 0.1], [0.46, 9.75, 9.57], [5.66, 7.2, 7.09], [7.68, 7.66, 5.46], [4.08, 6.05, 2.05], [5.38, 0.69, 4.09], [8.7, 9.44, 10.29], [3.16, 2.54, 7.95], [1.63, 4.55, 0.79], [10.03, 4.0, 2.75], [7.63, 3.15, 9.79], [10.35, 1.18, 5.33], [5.04, 3.85, 1.2]], "Zr": [[6.77, 0.02, 2.69], [3.2, 4.18, 2.04], [5.5, 8.68, 5.72], [0.27, 5.31, 4.17], [1.34, 2.43, 5.4], [9.67, 2.84, 9.36], [4.71, 6.64, 8.72], [9.14, 5.4, 1.56], [8.74, 2.58, 4.1], [2.11, 9.09, 10.58], [7.75, 5.33, 9.7], [5.39, 2.47, 4.99], [8.01, 7.82, 3.48], [2.18, 8.46, 5.6], [1.73, 5.8, 10.0], [10.13, 7.98, 9.73], [3.69, 0.61, 7.1], [4.88, 0.1, 10.61], [4.61, 7.92, 2.65], [0.57, 2.66, 1.93], [10.56, 0.4, 7.25], [6.59, 2.64, 0.71], [4.93, 3.33, 8.26], [9.67, 0.18, 0.48], [9.58, 8.2, 6.32], [0.05, 4.8, 7.34], [3.43, 5.31, 5.16], [7.78, 9.91, 8.29], [7.06, 8.43, 0.32]]}}, "density": {"method": "The volume that VASP's r²SCAN+rVV10 gave after the learned potential's quench.", "known_error": "It was 4% from the measured density (root mean square) in 45 oxide glasses and dense films.", "g_per_cm3": 6.07}, "thermal_conductivity": {"method": "Calculated by the harmonic theory of Allen and Feldman, in r²SCAN+rVV10 without spin, by our plane-wave PAW DFT code. That relaxed the cell's atoms again at its volume, to 0.003 eV/Å, and found its force constants by perturbation theory, at 500 eV and Γ. They were interpolated to 4×4×4 wavevectors, with the long-ranged forces of the Born charges. A mode's diffusivity sums its couplings to the others by the heat flux, and we gave that sum's delta function a Gaussian's standard deviation of 1.1 meV, which is four spacings of the lower half of the modes. The modes have Bose–Einstein statistics, and the structure is frozen at every temperature. Anharmonicity, the long free paths of sound waves, any electrons' heat and a film's interfaces are left out.", "known_error": "It usually reads low, and it failed its check on films. For about 55 bulk oxide glasses at room temperature, it gave a median 0.8 of the measured value, and 0.65 to 1.1 for eight in ten. About a quarter of those were measured as diffusivities, which we multiplied by our own heat capacities. For 19 oxide and nitride films the median was 0.8 too, but that range was 0.5 to 1.6, and it predicted the changes between one laboratory's films no better than assuming none. In–Zn and In–Ga–Zn oxides read 0.45 to 0.75, and no oxide of Hf or Zr could be checked. Other temperatures are nearly unchecked, and the cold values can be much lower still, as Si₃N₄'s was at 100 K.", "at_300_k_w_per_m_k": 0.991, "along_x_y_and_z_at_300_k_w_per_m_k": [0.968, 1.05, 0.957], "by_temperature_w_per_m_k": {"100 K": 0.469, "150 K": 0.672, "200 K": 0.818, "250 K": 0.92, "300 K": 0.991, "400 K": 1.08, "500 K": 1.12, "600 K": 1.15}}, "dielectric_response": {"method": "Perturbation theory in r²SCAN+rVV10 by our DFT code, on a shifted 2×2×2 mesh, with the ions' part from the harmonic modes at Γ. One soft mode can dominate that part in a cell.", "known_error": "These weren't themselves checked against measurements. In 356 oxide cells both constants were a median 2% above those of a method in VASP, whose static constant erred by about 25% against measured oxides. That one was 1.6 to 1.8 times too high for five of nine films with much La or Zr, and only 0.4 to 0.6 of the four highest measured constants, those of Nb₂O₅, SrTa₂O₆, LaLuO₃ and a bismuth borate.", "electronic_dielectric_constant": 5.04, "static_dielectric_constant": 26.6, "mean_born_charges_e": {"Hf": 4.95, "La": 4.36, "N": -3.24, "O": -2.64, "Zr": 5.14}}, "notes_on_the_results": {"remarks": ["3 of the 6 melts showed Bragg peaks at first, and ended amorphous only when cooled again, faster."]}, "run_times": ["r²SCAN+rVV10 relaxation, perturbation theory with a field and Allen–Feldman sums in our DFT code (101 atoms): 606 s on 16 vCPUs (AMD EPYC)."]}